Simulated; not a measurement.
{"formula": "Ti2ICl3", "space_group": "Pmn2_1", "property": "band gap", "method": {"name": "HSE06, without phonons or spin–orbit coupling, but for the values that name the coupling", "program": "dft", "known_error": "In our tests on 44 magnetic insulators of 3d metals, HSE06 missed the measured gap, mostly an edge of absorption, by 0.7 eV on average, and was usually too wide."}, "notes": ["HSE06's band edges were sought on its k-mesh, at points where the ground state's bands lie at or near their edges, and where its own levels pointed to a narrower gap. So a place that symmetry doesn't fix is usually taken from those bands, and is only rough.", "Excitations within a partly filled d shell can absorb light far below this gap.", "That is with the moments along c, and is only an estimate, since a magnet's band edges may be other states in the two methods.", "Coordinates of k are in the reciprocal axes of the conventional cell.", "The remaining notes are on the crystal's structure and ground state.", "r²SCAN+U+rVV10 can choose the wrong magnetic order, or give one to a crystal that really has none."], "caution": "The crystal's structure or ground state is in some doubt; see the notes after the results.", "values": {"band_gap_eV": 2.61, "gap_type": "indirect", "valence_top_at": "zone-boundary point k = (0.5, 0, 0)", "conduction_bottom_at": "Γ", "least_direct_gap_eV": 2.77, "least_direct_gap_at": "near k = (0.38, 0.5, 0.04)", "band_gap_with_spin_orbit_eV": 2.59, "sizes_of_the_largest_moments_within_atomic_spheres_μB": {"Ti": 1.55}}, "structure": {"cell": {"a": 3.868, "b": 6.571, "c": 12.622}, "sites": [["Ti", "2a", 0, -0.0857, -0.0032], ["Ti", "2a", 0, 0.5774, 0.5], ["I", "2a", 0, 0.9199, 0.6434], ["Cl", "2a", 0, 0.2458, 0.3915], ["Cl", "2a", 0, 0.2559, 0.8946], ["Cl", "2a", 0, 0.584, 0.1052]], "relaxed_in": "r²SCAN+U+rVV10 (U = 1.4 eV on Ti)", "starting_structure": "a calculated one from the Open Quantum Materials Database"}, "ground_state": {"method": "r²SCAN+U+rVV10", "program": "dft", "energy_above_hull_meV_per_atom": 27, "band_gap_eV": 2.1, "band_gap_with_spin_orbit_eV": 2.08, "magnetic_order": "antiferromagnetic"}, "notes_on_the_results": {"notes": ["The gap with spin–orbit coupling is HSE06's, less the 0.02 eV that the coupling takes from the gap in r²SCAN+U+rVV10 on this structure.", "The remaining notes are on the crystal's structure and ground state.", "The crystal's relaxation moved far from the starting structure."]}, "run_times": {"this_property": ["HSE06 single point with band energies (12 atoms, 30 k-points, bands at 8 k-points, spin-polarised): 2.8 min on 16 vCPUs (Intel Xeon)."]}}